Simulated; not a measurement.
{"formula": "BaAlSiH", "space_group": "P3m1", "property": "elastic stiffness", "method": {"name": "r²SCAN, from the stresses under strains of about 1% with the atoms relaxed, at 0 K", "program": "dft", "known_error": "In our tests of r²SCAN on semiconductors and insulators without moments, the bulk modulus was typically 6% from the measured one (167 crystals), and the shear modulus 4%, mostly too high (57)."}, "notes": ["The constants are the independent ones, in Voigt's notation, with x along a and y in the plane of a and b.", "The first three moduli are a polycrystal's, as Hill's means of Reuss's and Voigt's bounds, and they give the sound speeds and the Debye temperature. The hydrostatic bulk modulus is a single crystal's, in the limit of zero pressure. The minimum conductivity is Cahill's estimate of what vibrations alone would carry in the same solid fully disordered, at high temperature, and isn't the crystal's.", "An elastically stable crystal can still have unstable vibrations."], "values": {"bulk_modulus_GPa": 53.1, "shear_modulus_GPa": 41.6, "young_modulus_GPa": 99.1, "poisson_ratio": 0.19, "elastically_stable": true, "elastic_constants_GPa": {"C11": 132, "C12": 30.5, "C13": 24.4, "C33": 74.2, "C44": 42.4, "C14": -16.1}, "density_g_per_cm3": 3.78, "hydrostatic_bulk_modulus_GPa": 51.0, "bulk_modulus_bounds_GPa": [51.0, 55.3], "shear_modulus_bounds_GPa": [38.8, 44.4], "universal_anisotropy_index": 0.8, "bulk_over_shear_modulus": 1.28, "young_moduli_along_x_y_z_GPa": [111, 111, 66.9], "linear_compressibilities_along_x_y_z_per_TPa": [4.57, 4.57, 10.5], "longitudinal_sound_speed_km_per_s": 5.36, "transverse_sound_speed_km_per_s": 3.32, "mean_sound_speed_km_per_s": 3.66, "debye_temperature_K": 393, "minimum_lattice_thermal_conductivity_W_per_m_K": 0.87}, "structure": {"cell": {"a": 4.318, "c": 5.257}, "sites": [["Ba", "1a", 0, 0, 0], ["Al", "1b", "1/3", "2/3", 0.4622], ["Si", "1c", "2/3", "1/3", 0.5419], ["H", "1b", "1/3", "2/3", 0.1338]], "relaxed_in": "r²SCAN", "starting_structure": "a calculated one from the Materials Project"}, "ground_state": {"method": "r²SCAN", "program": "dft", "energy_above_hull_meV_per_atom": 0, "magnetic_order": "none"}, "notes_on_the_results": {"notes": ["The remaining notes are on the crystal's structure and ground state.", "At its size, the gap in r²SCAN is typically 20 to 40% too narrow, by our tests, and can be under half the real one."]}, "run_times": {"this_property": ["r²SCAN relaxation in a fixed cell for the elastic constants, 4 runs (4 atoms, 288 k-points, 4 steps): 16 to 23 s each on 4 vCPUs (AMD EPYC), summing to 79 s."]}}